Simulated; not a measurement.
{"formula": "ZnMnIn4S8", "space_group": "Cm", "property": "one free layer's structure and bands, and the energy to peel it off the crystal", "method": {"name": "r²SCAN+rVV10", "program": "dft", "known_error": "Layers with moments or a Hubbard U are all but untested against measurement, and in our tests of r²SCAN+rVV10 on others its exfoliation energies lay within the wide scatter of measurements for three crystals and 35% under the one measurement for a fourth, the gaps of 11 monolayers were on average a fifth narrower than tunnelling spectra give on a substrate (which itself narrows them), and the ionisation energies of three dichalcogenides were within 0.15 eV of the usual values on a substrate, so that with the narrow gaps their affinities came out 0.4 to 0.6 eV too large, while wide-gap BN's ionisation energy was 1.5 eV too small."}, "notes": ["A layer's two faces differ, and the crystal's layers all point one way, so the free layer's energy includes that of the field across it, which the crystal lacks.", "The gap is called direct or indirect in the zone of the layer's magnetic cell.", "X lies along the layer's a, and Y along its b.", "The layer is polar, so its ionisation energies and affinities are for its lower face and then its upper one, by the heights in its structure.", "The layer's values leave out spin–orbit coupling.", "The free layer keeps the order of spins that it has within the crystal, and no other was tried.", "The shortest contact between the crystal's layers is S–S.", "The layer was relaxed with about 14 Å of vacuum between its images, keeping its symmetry, and wasn't tested for distortions or unstable vibrations. Its cell is converged to about 0.3% by its stress, with any steps made between relaxations in fixed cells.", "The space group and the ground state are the bulk crystal's, as are the sizes of the errors in the later notes, though their warnings about the method hold for the layer too.", "The remaining notes are on the crystal's structure and ground state.", "Without a U, the gap in r²SCAN+rVV10 of a compound with moments on an open d shell can be several times too narrow.", "r²SCAN+rVV10 can choose the wrong magnetic order, or give one to a crystal that really has none."], "caution": "Some of these results are doubtful; see the notes after them.", "values": {"exfoliation_energy_meV_per_Å2": 21.6, "exfoliation_energy_meV_per_atom": 40, "layer_band_gap_eV": 0.8, "layer_gap_is_direct": null, "layer_least_direct_gap_eV": 0.85, "layer_least_direct_gap_at": "Γ", "layer_ionisation_energy_eV": [4.95, 6.62], "layer_electron_affinity_eV": [4.14, 5.81], "layer_step_in_vacuum_level_eV": 1.67, "layer_magnetic_order": "antiferromagnetic", "layer_thickness_between_outermost_nuclei_Å": 9.55, "layer_strain_when_freed_percent": -0.2, "layer_spacing_in_the_crystal_Å": 12.45, "shortest_contact_between_layers_Å": 3.64}, "structure": {"free_layer": {"layer_group_in_its_standard_setting": "pm11", "cell": {"a": 6.686, "b": 7.745, "gamma": 90.0}, "columns": ["element", "x", "y", "height_Å", "moment_within_its_sphere_μB"], "atoms": [["Zn", 0.0016, 0.25, 3.88, 0.0], ["Zn", 0.0016, 0.75, 3.88, 0.0], ["Mn", 0.3373, 0.25, 0.202, -4.3], ["Mn", 0.3373, 0.75, 0.202, 4.3], ["In", 0.6669, 0.25, -3.632, 0.0], ["In", 0.6669, 0.75, -3.632, 0.0], ["In", 0.1644, 0.0, -3.608, 0.0], ["In", 0.1644, 0.5, -3.608, 0.0], ["In", 0.8429, 0.0, 0.261, 0.0], ["In", 0.8429, 0.5, 0.261, 0.0], ["In", 0.5123, 0.0, 3.918, 0.0], ["In", 0.5123, 0.5, 3.918, 0.0], ["S", 0.8322, 0.0, -4.776, 0.0], ["S", 0.8322, 0.5, -4.776, 0.0], ["S", 0.3323, 0.25, -4.755, 0.01], ["S", 0.3323, 0.75, -4.755, -0.01], ["S", 0.6664, 0.25, -1.238, -0.01], ["S", 0.6664, 0.75, -1.238, 0.01], ["S", 0.1761, 0.0, -1.228, 0.0], ["S", 0.1761, 0.5, -1.228, 0.0], ["S", 0.4994, 0.0, 1.399, 0.0], ["S", 0.4994, 0.5, 1.399, 0.0], ["S", 0.0134, 0.25, 1.487, -0.01], ["S", 0.0134, 0.75, 1.487, 0.01], ["S", 0.8568, 0.0, 4.688, 0.0], ["S", 0.8568, 0.5, 4.688, 0.0], ["S", 0.3255, 0.25, 4.776, 0.0], ["S", 0.3255, 0.75, 4.776, 0.0]], "relaxed_in": "r²SCAN+rVV10"}, "bulk_crystal": {"cell": {"a": 24.998, "b": 3.879, "c": 6.701, "beta": 95.28}, "sites": [["Zn", "2a", 0, 0, 0], ["Mn", "2a", 0.1474, 0, 0.3855], ["In", "2a", 0.3007, 0, 0.7715], ["In", "2a", 0.4986, 0, 0.5113], ["In", "2a", 0.6453, 0, 0.8917], ["In", "2a", 0.7997, 0, 0.2678], ["S", "2a", 0.0945, 0, 0.0434], ["S", "2a", 0.2037, 0, 0.7354], ["S", "2a", 0.344, 0, 0.4513], ["S", "2a", 0.4657, 0, 0.8435], ["S", "2a", 0.5982, 0, 0.5323], ["S", "2a", 0.7033, 0, 0.2445], ["S", "2a", 0.8449, 0, 0.9515], ["S", "2a", 0.9632, 0, 0.3121]], "relaxed_in": "r²SCAN+rVV10", "starting_structure": "a calculated one from the Materials Project"}}, "ground_state": {"method": "r²SCAN+rVV10", "program": "dft", "energy_above_hull_meV_per_atom": 37, "magnetic_order": "antiferromagnetic"}, "notes_on_the_results": {"notes": ["The layer's gap comes out indirect, with its valence top at X and its conduction bottom at Γ, but by under 0.1 eV, too little for the method to settle.", "The layer's gap in HSE06 isn't given, since that is set up only for a layer with a gap of its own whose two faces' vacuum levels differ by under 0.5 eV.", "The cell given is the layer's magnetic one, with 2 times the area of its chemical cell."]}, "run_times": {"this_property": ["r²SCAN+rVV10 single point, 9 runs (28 atoms, spin-polarised): from 34 s (20 k-points, cell with vacuum) to 57 s (60 k-points) on 16 vCPUs (AMD EPYC), summing to 6.7 min.", "r²SCAN+rVV10 relaxation in a fixed cell, 4 runs (28 atoms, 20 k-points, spin-polarised, cell with vacuum): from 48 s (6 steps) to 63 s (7 steps) on 16 vCPUs (AMD EPYC), summing to 3.6 min.", "r²SCAN+rVV10 single point with band energies, 2 runs (28 atoms, 20 k-points, spin-polarised, cell with vacuum): 2.0 min (bands at 37 k-points) and 2.4 min (bands at 30 k-points) on 16 vCPUs (AMD EPYC).", "Together these used 3.9 vCPU-hours."]}}